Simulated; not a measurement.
{"formula": "Rb2NaAlO3", "space_group": "C2/m", "property": "relaxed structure and formation energy", "method": {"name": "r²SCAN", "program": "dft", "known_error": "On oxides and halides in our tests, it missed measured formation enthalpies by 0.07 eV per atom and volumes by 1% on average. Its competing phases and elements may have used any of our builds. Put on one zero, their energies agreed within 0.13 meV per atom in nine of ten, but about one magnetic run in fifty ended in another state."}, "notes": ["A learned potential took the relaxation's first steps, and DFT finished it. No distortion of lower symmetry was looked for, except any that an order of spins or orbitals brings, so the crystal may be unstable against one.", "The hull is built from a list of measured and predicted phases of these elements, in the same method. Most of those were relaxed by a learned potential and then loosely by DFT, which in a few left the potential's cell as it was.", "A label such as Rb1 counts that element's sites, in the structure's order.", "The formation energy is relative to bcc Rb, bcc Na, fcc Al and O₂ molecules.", "Our list of phases has no other structure of this formula, so none was compared.", "The gap in r²SCAN is typically 20 to 30% too narrow, by our tests."], "structure": {"cell": {"a": 6.541, "b": 11.705, "c": 6.456, "beta": 102.48}, "sites": [["Rb", "4g", 0, 0.1937, 0], ["Rb", "4h", 0, 0.2761, 0.5], ["Na", "4i", 0.3817, 0, 0.1343], ["Al", "4i", 0.1661, 0, 0.652], ["O", "4i", 0.1187, 0, 0.3612], ["O", "8j", 0.2027, 0.3806, 0.2227]], "relaxed_in": "r²SCAN", "before_relaxation": {"source": "a calculated one, made by putting other elements into a structure from the Materials Project or the Crystallography Open Database and relaxing it with the learned potential PET-OMat", "space_group": "C2/m", "cell": {"a": 6.658, "b": 11.886, "c": 6.56, "beta": 102.42}, "sites": [["Rb", "4g", 0, 0.1944, 0], ["Rb", "4h", 0, 0.2772, 0.5], ["Na", "4i", 0.3835, 0, 0.1379], ["Al", "4i", 0.1645, 0, 0.652], ["O", "4i", 0.1183, 0, 0.3624], ["O", "8j", 0.2047, 0.3807, 0.2242]]}}, "values": {"formation_energy_eV_per_atom": -2.127, "energy_above_hull_meV_per_atom": 31, "cohesive_energy_eV_per_atom": 4.22, "band_gap_eV": 3.35, "gap_is_direct": false, "least_direct_gap_eV": 3.38, "density_g_per_cm3": 3.7, "volume_Å3_per_atom": 17.24, "magnetic_order": "none", "dimensions_of_bonding": 3, "is_polar": false, "nearest_neighbours_Å": {"Al–O": 1.74, "Na–O": 2.48, "Rb–O": 2.74}, "neighbours": {"Rb1": "6 O (2 at 2.79, 2 at 2.80 and 2 at 3.22 Å)", "Rb2": "8 O (4 at 2.74 to 2.97 and 4 at 3.49 to 3.60 Å), 4 Rb (2 at 3.33 and 2 at 3.37 Å), 2 Al at 3.48 Å and 2 Na at 3.50 Å", "Na": "5 O (2 at 2.48, 1 at 2.49 and 2 at 2.65 Å) and 1 Na at 2.56 Å", "Al": "4 O (2 at 1.74, 1 at 1.84 and 1 at 1.85 Å) [AlO₄ tetrahedron, angles 90 to 116°]", "O1": "2 Al at 1.84 and 1.85 Å (90° apart), 1 Na at 2.49 Å and 6 Rb (2 at 3.22, 2 at 3.49 and 2 at 3.60 Å)", "O2": "1 Al at 1.74 Å, 2 Na at 2.48 and 2.65 Å and 4 Rb at 2.74 to 2.97 Å"}, "shortest_distances_of_other_pairs_Å": {"Al–Al": 2.59, "Na–Al": 2.98, "Rb–Na": 3.35}, "lowest_mixture_of_other_formulas": [{"formula": "Rb2Na3AlO4", "space_group": "Pnnm", "share_of_atoms": 0.476, "formation_energy_eV_per_atom": -1.941, "structure_is_by_analogy": true}, {"formula": "Rb3AlO3", "space_group": "C2/m", "share_of_atoms": 0.333, "formation_energy_eV_per_atom": -2.108, "structure_is_from": "the Materials Project"}, {"formula": "RbAlO2", "space_group": "Pbca", "share_of_atoms": 0.191, "formation_energy_eV_per_atom": -2.786, "structure_is_from": "OQMD"}], "energy_above_that_mixture_meV_per_atom": 31}, "notes_on_the_results": {"notes": ["Through its 5 O, Na shares a face with 1 Na, edges with 2 Al, and corners with 2 Al. Through its 4 O, Al shares edges with 2 Na and 1 Al, and corners with 2 Na. That count leaves out Rb.", "No moments survive from a start with parallel spins.", "The band gap is indirect, from a point near k = (0.39, 0.02, 0.04) to Γ. The least direct gap lies at Γ. Here k is in the reciprocal axes of the conventional cell."]}, "run_times": {"relaxation_and_ground_state": ["r²SCAN single point (14 atoms, 36 k-points, spin-polarised): 25 s on 4 vCPUs (Intel Xeon).", "r²SCAN single point (14 atoms, 192 k-points): 8 s on 16 vCPUs (Intel Xeon).", "r²SCAN relaxation (14 atoms, 36 k-points, 6 steps): 23 s on 4 vCPUs (Intel Xeon).", "r²SCAN single point with band energies (14 atoms, 36 k-points, bands at 76 k-points): 9 s on 16 vCPUs (Intel Xeon).", "r²SCAN single point with band energies, 2 runs (14 atoms, 36 k-points): 13 s (bands at 15 k-points) and 22 s (bands at 36 k-points) on 4 vCPUs (Intel Xeon).", "Together these used 10 vCPU-minutes."]}}